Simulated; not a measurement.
{"formula": "Th2Se3", "space_group": "Pnma", "property": "orbital make-up of the electronic states", "method": {"name": "r²SCAN+rVV10, with Löwdin's projections of the states", "program": "our DFT code", "known_error": "In our tests on 61 crystals, our DFT code and VASP agreed within 0.05 eV on a centre and 1 point on a share nine times in ten, but another choice of orbitals often changes a share by 10 to 60% of itself, and typically moves a centre by 0.1 eV, or by 0.3 for an early metal's d and 0.7 for a metal's p."}, "notes": ["Our DFT code projects the states on free atoms' orbitals, made orthogonal by Löwdin's method, and our own script averages over energy, so counts and shares are approximate.", "A shell's centre is the mean energy of the middle 80% of its filled states, over all its element's atoms, and its marks are the means around their 10% and 90% points. Its count includes its share of the bonds, so a formally empty shell has one too.", "Energies are from the Fermi level, and states are counted down to −12 eV, or −17 for Th 6d and Se 4p. A shell may have gaps between its marks, so its centre is a mean and needn't be a level. Weight in a distant band can pull a mark far out, and the centre too.", "Densities of states are of both spins, and are converged to about 5%, except beside narrow peaks and in dips. Those at the Fermi level are averaged over about 0.1 eV, so beside a steep edge they take in its tail.", "The rest of the states lies in shells that aren't named, such as most elements' outer s, or in no orbital, as between the atoms. Most metals' empty p shells aren't projected on, so their neighbours' counts and shares take in part of that weight.", "The d shell of Th is wide enough to take in part of the neighbours' states, so its weight in the filled states and at the Fermi level can be too high.", "The f shell of Th is empty in the free atom, so its count is mixed in from other states, and its weight in the filled states and at the Fermi level depends much on the projection.", "These states are calculated without spin–orbit coupling, which would split Se 4p, Th 5f and Th 6d."], "caution": "The crystal's structure or ground state is in some doubt; see the notes after the results.", "values": {"filled_shells": {"Th 6d": {"electrons_per_atom": 2.6, "centre_eV": null, "lower_mark_eV": null, "upper_mark_eV": -0.4}, "Th 5f": {"electrons_per_atom": 0.6, "centre_eV": -2.78, "lower_mark_eV": -5.0, "upper_mark_eV": -0.2}, "Se 4p": {"electrons_per_atom": 4.4, "centre_eV": -4.39, "lower_mark_eV": -5.9, "upper_mark_eV": -3.1}}, "states_at_the_fermi_level_per_eV_per_atom": 0.46, "mean_states_per_eV_per_atom_in_ranges_from_the_fermi_level": {"−1.5 to 0 eV": 0.26, "−0.3 to 0 eV": 0.41, "0 to 0.3 eV": 0.45, "0 to 1.5 eV": 1.56}, "shares_at_the_fermi_level_percent": {"Th 6d": 55, "Th 5f": 31, "Se 4p": 6, "the rest": 8}, "states_at_the_fermi_level_per_eV_per_atom_of_its_element": {"Th 6d": 0.63, "Th 5f": 0.36, "Se 4p": 0.047}}, "structure": {"cell": {"a": 11.304, "b": 4.039, "c": 11.448}, "sites": [["Th", "4c", 0.023, 0.25, 0.1843], ["Th", "4c", 0.1979, 0.25, 0.5157], ["Se", "4c", 0.1225, 0.25, 0.9442], ["Se", "4c", 0.2835, 0.25, 0.205], ["Se", "4c", 0.4466, 0.25, 0.8779]], "relaxed_in": "r²SCAN+rVV10", "starting_structure": "a calculated one from the Materials Project"}, "ground_state": {"method": "r²SCAN+rVV10", "program": "our DFT code", "energy_above_hull_meV_per_atom": 0, "magnetic_order": "ferromagnetic", "kind_of_order_is_decided_in_this_method": false}, "notes_on_the_results": {"notes": ["Part of Th 6d lies far down, among the s bands, which pull its lower mark down to −11.3 eV, and can pull its centre too, which comes out at −4.19 eV, so neither is given as a value.", "Within 1.5 eV of the Fermi level the density of states, per eV and atom and averaged over about 0.1 eV, is highest (4.04) at the upper end of that range. Within 1.5 eV of the Fermi level it is lowest (0.053) at the lower end of that range.", "The remaining notes are on the crystal's structure and ground state.", "The magnetic order is undecided, since a rougher run with opposed spins, which are slight within the atomic spheres, ended near or below parallel spins and wasn't followed up. DFT often gives a metal weak moments that the real one lacks, so this one's may not be real."]}, "run_times": {"this_property": ["Our DFT code, r²SCAN+rVV10 single point with density of states (20 atoms, 108 k-points, 576-point k-mesh for the density of states, spin-polarised): 5.0 min on 16 vCPUs (AMD EPYC)."]}}